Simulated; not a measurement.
{"formula": "La3BO3N2", "space_group": "Pnma", "property": "refractive index and optical absorption", "method": {"name": "r²SCAN by independent particles, moved to HSE06's gap, without excitons, local fields, phonons or spin–orbit coupling", "program": "dft", "known_error": "In our tests on 54 crystals with direct gaps over 1.2 eV, it missed the refractive index measured below the gap by 3% on average, while Abbe numbers were about a quarter too high, and absorption near the edge was often only half the measured."}, "notes": ["r²SCAN misplaces the f levels of La, so the transitions from or to them are unreliable.", "The onsets share the error of HSE06's gap. In our tests on 150 semiconductors to which it gave 1 to 4 eV, HSE06 missed the measured gap by 0.3 eV on average, and was up to about 1 eV too narrow in ionic ones.", "The remaining notes are on the crystal's structure and ground state.", "The gap in r²SCAN is typically 20 to 30% too narrow, by our tests."], "values": {"refractive_index_at_long_wavelengths": 2.23, "electronic_permittivity": 4.97, "refractive_index_at_589_nm": 2.31, "refractive_index_at_589_nm_by_polarisation": {"along a": 2.28, "along b": 2.28, "along c": 2.37}, "birefringence_at_long_wavelengths": 0.065, "birefringence_at_589_nm": 0.092, "abbe_number": null, "onset_of_direct_absorption_at_1_per_μm_eV": 3.17, "onset_above_band_gap_eV": 1.03, "onset_of_direct_absorption_at_10_per_μm_eV": 3.85, "direct_absorption_at_589_nm_per_μm": 0, "efficiency_of_an_ideal_solar_cell_0.5_μm_thick_by_direct_absorption_percent": 3.8}, "structure": {"cell": {"a": 12.721, "b": 3.706, "c": 11.029}, "sites": [["La", "4c", 0.1146, 0.25, 0.1101], ["La", "4c", 0.1275, 0.25, 0.7253], ["La", "4c", 0.3844, 0.25, 0.9172], ["B", "4c", 0.2902, 0.25, 0.4181], ["O", "4c", 0.4032, 0.25, 0.4211], ["O", "4c", 0.4464, 0.25, 0.7102], ["O", "4c", 0.4668, 0.25, 0.1102], ["N", "4c", 0.2329, 0.25, 0.5319], ["N", "4c", 0.2384, 0.25, 0.3002]], "relaxed_in": "r²SCAN", "starting_structure": "a calculated one from the Materials Project"}, "ground_state": {"method": "r²SCAN", "program": "dft", "energy_above_hull_meV_per_atom": 7, "magnetic_order": "none"}, "notes_on_the_results": {"notes": ["Every transition is moved up by 0.65 eV, which makes the least direct gap 2.15 eV, as in HSE06. That is also its band gap.", "The transition across r²SCAN's least direct gap, at Γ, is forbidden or nearly so: its Kane energy 2|p|²/m is under 0.01 eV. The first transition at that point whose mean Kane energy is 1 eV or more lies 2.73 eV higher.", "Direct absorption that is under 1 per μm, but can still matter in a thick piece, begins at the least direct gap of 2.15 eV.", "Some polarisation reaches 1 per μm at 2.86 eV, and at 3.36 eV all of them do, a spread of 0.50 eV. By axis, it is first reached at 3.36 eV along a, 3.31 eV along b and 2.86 eV along c.", "Up to 9 eV, the mean ε₂, smoothed, has peaks of 1.9 at 4.0 eV, 3.7 at 5.3 eV and 6.4 at 8.0 eV.", "The mean index rises by 0.0697 from 656 to 486 nm, for an Abbe number of 18.8, which doesn't count, since the crystal absorbs at or near those wavelengths.", "Sunlight (AM1.5G) offers 11.6 mA/cm² above the band gap of 2.15 eV, of which a film 500 nm thick on a mirror, with no reflection at its front, absorbs 2.3. With only the radiative loss of a perfect absorber with that gap, a film's efficiency would be 3.8%."]}, "run_times": {"this_property": ["HSE06 single point (36 atoms, 32 k-points): 25 s on 32 vCPUs (AMD EPYC).", "r²SCAN single point with independent-particle optics, 2 runs (36 atoms, 40 k-points): 27 s (1 k-point for the optics, 191 empty bands) and 10 min (254 empty bands) on 16 vCPUs (AMD EPYC).", "Together these used 3.0 vCPU-hours."]}}